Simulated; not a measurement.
{"formula": "CrRh3", "space_group": "Pm-3m", "property": "surface energy and work function", "of": {"face": "(1 1 0)", "terminations": ["CrRh, with 2 Rh at 1.34 Å beneath it as cut", "2 Rh, with CrRh at 1.34 Å beneath it as cut"]}, "method": {"name": "r²SCAN on a slab", "program": "dft", "known_error": "In our r²SCAN tests on four faces of Fe and Ni, work functions were 0.25 to 1.0 eV too low, and Fe's mean surface energy matched measurement; other magnets' are untested."}, "notes": ["The slab was started in the crystal's magnetic order, and no other was tried at the face.", "The surface stress is rough: in our test on one face of a metal, it went from 0.8 to 1.9 N/m with the mesh and the thickness.", "The moments are sizes, for each element's outermost atoms, however deep those lie. Each is within a sphere whose radius is about 0.4 of its atom's shortest bond, so a change in that bond at the face changes the value by that alone.", "The cut breaks 29.6 Cr–Rh (2.68 Å) and 29.6 Rh–Rh (2.68 Å) bonds per nm², for the two new faces together.", "The slab's two sides differ, so its energy and stress are their means, and any pair of numbers is in the order of the terminations.", "The slab is bare and stoichiometric. A learned potential (PET-OMat) chose its cut and starting positions, from which r²SCAN relaxed it, with its middle held. A reconstruction may have been missed, and no other thickness was tried.", "The remaining notes are on the crystal's structure and ground state.", "r²SCAN can give a metal moments that are too large, or that the real one lacks, and can choose the wrong order."], "structure": {"cell": {"a": 3.784}, "sites": [["Cr", "1a", 0, 0, 0], ["Rh", "3c", 0, 0.5, 0.5]], "relaxed_in": "r²SCAN", "starting_structure": "a calculated one from the Materials Project", "slab": {"atoms": 32, "thickness_A": 10.7, "surface_cell": {"a": 5.35, "b": 7.57, "gamma": 90.0}}}, "values": {"mean_surface_energy_J_per_m2": 2.5, "work_function_eV": [4.25, 4.39], "mean_tensile_surface_stress_averaged_over_directions_N_per_m": 1.8, "outer_atoms_move_out_from_slab_middle_A": [{"Cr": -0.1, "Rh": -0.12}, {"Rh": -0.1}], "moment_within_spheres_of_topmost_atoms_μB": [{"Cr": 3.3}, {"Cr": 2.71}], "their_moment_within_spheres_in_the_crystal_μB": [{"Cr": 2.85}, {"Cr": 2.85}]}, "ground_state": {"method": "r²SCAN", "program": "dft", "energy_above_hull_meV_per_atom": 0, "magnetic_order": "antiferromagnetic"}, "notes_on_the_results": {"notes": ["Another cut of this face gives 2.54 J/m².", "The remaining notes are on the crystal's structure and ground state.", "An estimate puts this formula's other structure higher. It rests on a stored DFT result in the DFT code's r²SCAN."]}, "run_times": {"this_property": ["The learned potential PET-OMat, screening and relaxations of candidate slabs, 3 runs (at most 96 atoms): from 19 s (1 face) to 36 s (8 faces) on 16 vCPUs, summing to 77 s.", "r²SCAN relaxation in a fixed cell, 4 runs (spin-polarised, cell with vacuum): from 3.5 min (24 atoms, 49 k-points, 5 steps) to 8.8 min (32 atoms, 35 k-points, 4 steps) on 16 vCPUs, summing to 24 min.", "r²SCAN single point, 5 runs (spin-polarised): from 2.5 min (24 atoms, 121 k-points, cell with vacuum) to 10 min (32 atoms, 88 k-points, cell with vacuum) on 16 vCPUs, summing to 28 min.", "r²SCAN single point, 2 runs (8 atoms, spin-polarised): 3.2 min (1,815 k-points) and 13 min (2,178 k-points) on 4 vCPUs (Intel Xeon).", "Together these used 15 vCPU-hours.", "These runs were for 4 cuts of its faces together."]}}